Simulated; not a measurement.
{"formula": "BaIn2PaBr8", "space_group": "P2/m", "property": "band gap", "method": {"name": "HSE06, without phonons or spin–orbit coupling", "program": "dft", "known_error": "We have no test on such magnets, and in our tests on four magnetic dioxides of actinides HSE06 missed the measured gap by 0.3 eV on average."}, "notes": ["The least direct gap is taken within one spin.", "Spin–orbit coupling, which is left out, splits a partly filled f shell, and may change this gap markedly.", "Coordinates of k are in the reciprocal axes of the conventional cell.", "The remaining notes are on the crystal's structure and ground state.", "Few compounds of Pa have been made, so a missing competing phase is likelier than usual.", "A partly filled 5f shell has several states in r²SCAN, and a calculation can end in one that is up to 0.1 eV per atom above the lowest, with another gap and another ranking of the magnetic orders.", "r²SCAN puts the filled 5f levels of protactinium too high and the empty ones too low, so the real gap may be much wider than r²SCAN's, as it was by 1.5 to 2 eV in our tests of three dioxides.", "r²SCAN+rVV10 can choose the wrong magnetic order, or give one to a crystal that really has none."], "caution": "The crystal's structure or ground state is in some doubt; see the notes after the results.", "structure": {"cell": {"a": 7.836, "b": 9.688, "c": 6.025, "beta": 105.68}, "sites": [["Ba", "1a", 0, 0, 0], ["In", "2l", 0.5, 0.2422, 0.5], ["Pa", "1b", 0, 0.5, 0], ["Br", "2m", 0.2451, 0, 0.5214], ["Br", "2n", 0.2123, 0.5, 0.4487], ["Br", "4o", 0.2309, 0.2809, 0.953]], "relaxed_in": "r²SCAN+rVV10", "starting_structure": "a calculated one from the Alexandria database"}, "values": {"band_gap_eV": 2.96, "gap_type": "indirect", "valence_top_at": "zone-boundary point k = (0.5, 0.5, 0)", "conduction_bottom_at": "zone-boundary point k = (0, 0.5, 0.5)", "least_direct_gap_eV": 2.99, "least_direct_gap_at": "zone-boundary point k = (0.5, 0.5, 0)", "band_gap_with_spin_orbit_eV": null}, "ground_state": {"method": "r²SCAN+rVV10", "program": "dft", "energy_above_hull_meV_per_atom": 74, "band_gap_eV": 1.12, "band_gap_with_spin_orbit_eV": 0.89, "magnetic_order": "ferromagnetic", "kind_of_order_is_decided_in_this_method": false}, "notes_on_the_results": {"notes": ["Both edges belong to the majority spin.", "HSE06 with spin–orbit coupling isn't set up here for magnets. The change that the coupling makes in r²SCAN+rVV10 would leave a gap of 2.73 eV, but what it does to this partly filled shell there needn't hold in HSE06.", "The remaining notes are on the crystal's structure and ground state.", "The crystal's relaxation moved far from the starting structure.", "The ground state's moments on protactinium are the spins alone, without the orbital moments that spin–orbit coupling brings. The real moments on protactinium, and their order, may be quite different, or they may vanish.", "The magnetic order is undecided, since the lowest states are too close to rank with confidence."]}, "run_times": {"this_property": ["HSE06 single point with band energies, 2 runs (12 atoms, 20 k-points, bands at 8 k-points, spin-polarised): 7.2 to 7.5 min each on 16 vCPUs (Intel Xeon).", "PBEsol+U single point, 2 runs (12 atoms, 6 k-points, spin-polarised): 10 to 25 s each on 4 vCPUs (Intel Xeon).", "PBEsol+U search for the lowest filling of the orbitals (12 atoms, 6 k-points, spin-polarised, light settings): 55 s on 4 vCPUs (Intel Xeon).", "Together these used 4.0 vCPU-hours."]}}